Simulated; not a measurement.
{"material": "amorphous Si₄O₅N₂", "defect": "W in place of Si", "method": "These results are calculated by density functional theory, in the hybrid HSE06 unless a key names another functional. The film is modelled by 6 periodic cells, with no surface, which were chosen from 32 for a low energy, a wide gap and few dangling bonds. First learned NEP potentials quenched them from the melt at about 4 K/ps and a chosen density, with springs against gas molecules, and the learned PET-MAD-S 1.6 annealed those. r²SCAN then aged each by keeping whichever of over 100 local disturbances lowered it, and r²SCAN+rVV10 relaxed it to zero stress. Plain r²SCAN then relaxed its atoms once more. Each site is a random Si atom of a cell. The film only relaxes about the defect, and isn't melted or annealed with it, so an impurity that was there during growth may be bonded otherwise. Our plane-wave PAW DFT code relaxed each charge at fixed volume and spin, first in r²SCAN (500 eV) from distorted starts and from the neighbouring charges' structures, and then in HSE06 (450 eV) from the best of those, at the k-point (¼, ¼, ¼), with Γ too for the band edges. Spin–orbit coupling and zero-point motion are left out. Charged cells have Kumagai and Oba's correction, and vertical levels that of Gake et al., both in our own code, with the film's dielectric constants from perturbation theory in r²SCAN, at Γ in one to three of its cells.", "known_error": "In our tests, mostly on vacancies, H and main-group guests in oxides and nitrides, a site's thermodynamic level in HSE06 moved by 0.05 eV in VASP at the same structures (root mean square), by 0.2 in a cell four times as large, and by 0.2 with 60% more starts, which moved a mean of six sites by 0.1. Most hardly moved, and a few by 1 eV or more. Those starts moved HSE06's vertical levels by 0.4 eV, and formation energies in both HSE06 and r²SCAN by 0.2, apart from two sites in Si₃N₄. Where we compared them, HSE06's gaps of such cells lay from about 1.5 eV under measured ones (SiO₂ and AlN) to about 1 over (Nb₂O₅), so whether a level near an edge is in a real film's gap isn't settled.", "check_against_measurements": "We found no measured level of an identified defect in an amorphous nitride. In HSE06, eleven vertical levels in amorphous oxides were 0.9 eV from measured absorption, photoemission and detrapping energies (root mean square), which misses our bar of 0.6, though an absorption also has the attraction that these leave out. The error in a change was 1.2 eV, against 2.1 for predicting none. HSE06's thermodynamic levels in two silicate glasses failed against redox potentials in melts: under 80% of pairs were in order, and changes were worse than predicting none. A melt compensates each charge and these cells don't, and the errors follow the defect's charge, by about 1 eV for each unit.", "warnings": ["Some of these results are doubtful; see the notes after them."], "definitions": "A level is the Fermi level at which two relaxed charges are equal in energy, whatever barrier lies between them. A vertical level keeps the atoms of its first charge, and has no attraction between electron and hole. Each method's edges are its own highest filled and lowest empty levels of the same cell with nothing added. They can be tail states, and they and the film's own traps can lie on the miscoordinated atoms that a fast quench leaves. U is the level at which a charge gains an electron less that at which it loses one. It is given only at sites where every carrier is on or beside the defect, and the spin on the W changes in both steps with no bond between anions made or broken, so its mean needn't be the difference of the mean levels. A carrier counts as spread if under about half of it lies in a sphere of 15 atoms' volume. So small a cell can't hold a shallow, hydrogen-like state. A state with no unpaired electron is spin-restricted. Each method has its own state of each charge, which is the lowest that it found, except that one with a spread carrier has to be 0.7 eV lower to count, and one with a carrier trapped elsewhere 0.5 eV. Charges that weren't tried can be lower, as the film itself can trap further carriers. A bond is any contact within 0.45 Å of the covalent radii's sum that no third atom bridges at over 80°. Formation energies have the Fermi level at the method's own valence edge, and exchange atoms with bcc W and Si. They leave out what the glass itself gained, where undoing the defect shows a gain. If the W held all the change, its formal valence would be the charge plus 4. An atom's spin or share is that in its Voronoi cell.", "charges_tried": ["+2", "+1", "0", "−1"], "site": "2 of 6", "place_angstrom": [4.51, 4.57, 8.3], "bonds_of_the_Si_that_was_there_in_r2scan": "O at 1.61, O at 1.63, N at 1.72, N at 1.73 Å", "the_host_cells_atoms_by_number_of_bonds_in_r2scan": {"N": {"3": 20}, "O": {"2": 50}, "Si": {"4": 40}}, "structure_before_relaxing_made_from_the_r2scan_host": {"lattice_angstrom": [[11.634, -0.256, 0.171], [-0.246, 10.845, -0.217], [0.17, -0.221, 11.274]], "positions_angstrom": {"N1": [8.32, 10.47, 7.7], "N2": [6.98, 2.44, 10.48], "N3": [9.08, 9.71, 2.35], "N4": [3.96, 1.21, 9.97], "N5": [8.33, 8.08, 0.65], "N6": [2.62, 1.89, 1.25], "N7": [1.81, 10.09, 5.14], "N8": [1.41, 1.36, 3.61], "N9": [5.89, -0.08, 9.21], "N10": [10.74, 10.32, 4.77], "N11": [5.42, 3.19, 5.36], "N12": [10.48, 3.26, 8.0], "N13": [1.07, 9.55, 2.85], "N14": [8.21, -0.28, 4.99], "N15": [11.22, 9.08, 0.45], "N16": [10.86, 7.43, 2.22], "N17": [5.6, 4.95, 9.58], "N18": [10.18, 1.37, 3.58], "N19": [5.34, 3.08, 8.09], "N20": [-0.11, 7.8, 4.72], "O21": [5.24, 10.31, 4.9], "O22": [11.15, 0.43, 7.83], "O23": [4.52, 2.61, 2.85], "O24": [7.87, 3.74, 8.15], "O25": [1.38, 0.36, 10.49], "O26": [5.9, 7.86, 4.61], "O27": [11.75, 2.07, 5.91], "O28": [9.12, 4.36, 5.88], "O29": [1.71, 5.86, 5.17], "O30": [5.25, 1.02, 0.85], "O31": [6.88, 5.55, 5.53], "O32": [10.81, 0.75, 0.96], "O33": [8.95, 2.41, 1.3], "O34": [11.31, 6.09, 7.1], "O35": [4.63, 5.37, 6.89], "O36": [10.32, 8.5, 7.99], "O37": [0.43, 4.8, 9.52], "O38": [9.09, 1.88, 6.39], "O39": [10.16, 10.27, 9.82], "O40": [7.41, 8.49, 9.22], "O41": [11.44, 5.17, 3.67], "O42": [3.54, 6.33, 0.11], "O43": [1.93, 2.99, 10.53], "O44": [6.6, 1.35, 3.65], "O45": [4.68, 5.6, 4.21], "O46": [3.8, 8.44, 5.98], "O47": [1.3, 2.67, 8.06], "O48": [5.39, 4.92, 1.01], "O49": [9.62, 3.59, 10.44], "O50": [6.78, 3.88, 3.09], "O51": [9.83, 5.87, 9.06], "O52": [6.67, 6.44, 2.63], "O53": [2.02, 3.88, 3.31], "O54": [6.73, 1.18, 6.71], "O55": [2.93, 9.96, 7.92], "O56": [6.09, 7.11, 11.06], "O57": [4.26, 7.54, 2.4], "O58": [2.06, 6.27, 2.49], "O59": [3.76, 0.11, 2.95], "O60": [8.78, 6.82, 6.79], "O61": [7.9, 4.72, 0.89], "O62": [6.95, 9.66, 11.48], "O63": [6.14, 9.01, 7.02], "O64": [4.24, 1.04, 7.07], "O65": [9.13, 6.36, 4.19], "O66": [6.45, 9.67, 2.68], "O67": [0.09, 3.08, 1.82], "O68": [2.95, 4.62, 8.71], "O69": [2.01, 8.18, 0.84], "O70": [1.51, 8.06, 6.86], "Si71": [2.51, 9.27, 6.49], "Si72": [5.29, 8.89, 5.67], "Si73": [1.54, 2.6, 2.43], "Si74": [11.56, 1.11, 4.63], "Si75": [6.72, -0.16, 4.16], "Si76": [0.34, 9.4, 4.43], "Si77": [10.49, 4.37, 9.31], "Si78": [3.0, 7.06, 1.46], "Si79": [7.26, 8.17, 10.78], "Si80": [9.61, -0.23, 3.99], "Si81": [10.37, 1.9, 1.97], "Si82": [0.77, 6.97, 5.93], "Si83": [0.61, 8.67, 1.5], "Si84": [8.27, 3.31, 0.14], "Si85": [5.83, 2.75, 3.75], "Si86": [5.39, 4.93, 5.53], "Si87": [6.72, 4.99, 1.93], "Si88": [8.46, 5.8, 5.57], "Si89": [2.5, 1.51, 10.84], "Si90": [2.34, -0.09, 3.72], "Si91": [1.65, 3.8, 9.18], "Si92": [5.25, 5.72, 11.05], "Si93": [8.2, 0.55, 6.51], "Si94": [1.43, 5.33, 3.64], "Si95": [11.58, -0.48, 11.16], "Si96": [4.25, 0.28, 8.54], "Si97": [6.59, 3.53, 9.15], "Si98": [11.54, 2.0, 7.51], "Si99": [5.68, 1.1, 10.53], "Si100": [7.59, 9.44, 1.58], "Si101": [9.94, 10.1, 8.23], "Si102": [10.06, 6.89, 7.78], "Si103": [6.86, 9.72, 8.29], "Si104": [9.06, 3.33, 7.1], "Si105": [5.33, 6.9, 3.45], "Si106": [5.42, 2.12, 6.72], "Si107": [4.08, 1.36, 1.93], "Si108": [10.67, 6.61, 3.7], "Si109": [9.84, 8.48, 1.32], "W110": [4.51, 4.57, 8.3]}}, "gap_in_hse06_ev": 5.33, "gap_in_r2scan_ev": 4.35, "levels": [{"charges": "+2/+1", "above_valence_edge_in_hse06_ev": -0.11, "below_conduction_edge_in_hse06_ev": 5.43, "above_valence_edge_in_r2scan_ev": -0.63, "notes_on_hse06": ["Here it lies below the valence edge, so charge +2 is at best metastable."]}, {"charges": "+1/0", "above_valence_edge_in_hse06_ev": 2.15, "below_conduction_edge_in_hse06_ev": 3.18, "above_valence_edge_in_r2scan_ev": 1.56}, {"charges": "0/−1", "above_valence_edge_in_hse06_ev": 3.85, "below_conduction_edge_in_hse06_ev": 1.48, "above_valence_edge_in_r2scan_ev": 3.03}], "vertical_levels": [{"from_charge": "+2", "to_charge": "+1", "above_valence_edge_in_hse06_ev": 1.08, "below_conduction_edge_in_hse06_ev": 4.25}, {"from_charge": "+1", "to_charge": "+2", "above_valence_edge_in_hse06_ev": -1.13, "below_conduction_edge_in_hse06_ev": 6.45, "notes_on_hse06": ["Here it lies within the valence band."]}, {"from_charge": "+1", "to_charge": "0", "above_valence_edge_in_hse06_ev": 3.11, "below_conduction_edge_in_hse06_ev": 2.22}, {"from_charge": "0", "to_charge": "+1", "above_valence_edge_in_hse06_ev": 1.02, "below_conduction_edge_in_hse06_ev": 4.3}, {"from_charge": "0", "to_charge": "−1", "above_valence_edge_in_hse06_ev": 5.07, "below_conduction_edge_in_hse06_ev": 0.26}, {"from_charge": "−1", "to_charge": "0", "above_valence_edge_in_hse06_ev": 2.36, "below_conduction_edge_in_hse06_ev": 2.97}], "u_by_charge_in_hse06_ev": {"+1": 2.25, "0": 1.7}, "states_in_hse06": [{"charge": "+2", "unpaired_electrons": 0, "formation_energy_in_r2scan_ev": 3.69, "correction_included_in_hse06_ev": 1.77, "bonds_of_the_added_W": "O at 1.79, O at 1.79, N at 1.80, N at 1.84 Å", "other_minima": [{"uncorrected_energy_over_this_in_hse06_ev": 0.43, "unpaired_electrons": 2, "carriers": "some trapped elsewhere in the film"}], "unpaired_electrons_tried_in_either_method": [0, 2], "starts": {"HSE06": 2, "r²SCAN": 15}, "largest_force_ev_per_angstrom": 0.022, "relaxed_positions_of_atoms_that_moved_over_0.15_angstrom": {"O35": [4.7, 5.48, 6.76], "O37": [0.26, 4.76, 9.65], "O49": [9.43, 3.6, 10.35], "O68": [2.73, 4.69, 8.8], "Si86": [5.47, 4.94, 5.36], "Si91": [1.44, 3.75, 9.3], "Si92": [5.29, 5.8, 11.2]}}, {"charge": "+1", "unpaired_electrons": 1, "carriers": "on or beside the defect", "lowest_of_the_charges_tried_at_fermi_levels": "below 2.15 eV", "formation_energy_in_r2scan_ev": 3.05, "correction_included_in_hse06_ev": 0.53, "bonds_of_the_added_W": "O at 1.80, O at 1.81, N at 1.88, N at 1.94 Å", "atoms_with_most_spin": [{"atom": "W110", "spin": 0.77}], "unpaired_electrons_tried_in_either_method": [1], "starts": {"HSE06": 1, "r²SCAN": 11}, "largest_force_ev_per_angstrom": 0.017, "relaxed_positions_of_atoms_that_moved_over_0.15_angstrom": {"O35": [4.74, 5.63, 6.7], "O37": [0.25, 4.73, 9.68], "O47": [1.19, 2.6, 8.18], "O49": [9.46, 3.55, 10.38], "O68": [2.65, 4.68, 8.7], "Si86": [5.46, 4.98, 5.36], "Si91": [1.44, 3.73, 9.29], "W110": [4.39, 4.8, 8.27]}}, {"charge": "0", "unpaired_electrons": 2, "carriers": "on or beside the defect", "lowest_of_the_charges_tried_at_fermi_levels": "above 2.15 eV and below 3.85 eV", "formation_energy_in_r2scan_ev": 4.61, "bonds_of_the_added_W": "O at 1.85, O at 1.87, N at 1.98, N at 1.99 Å", "atoms_with_most_spin": [{"atom": "W110", "spin": 1.51}, {"atom": "O35", "spin": 0.11, "from_the_added_atom_angstrom": 1.9, "bonds": "Si at 1.61, W at 1.87 Å"}, {"atom": "N19", "spin": 0.11, "from_the_added_atom_angstrom": 2.0, "bonds": "Si at 1.68, Si at 1.68, W at 1.99 Å"}], "other_minima": [{"uncorrected_energy_over_this_in_hse06_ev": 0.1, "unpaired_electrons": 0}, {"uncorrected_energy_over_this_in_hse06_ev": 0.34, "unpaired_electrons": 0}], "unpaired_electrons_tried_in_either_method": [0, 2], "starts": {"HSE06": 3, "r²SCAN": 14}, "largest_force_ev_per_angstrom": 0.012, "relaxed_positions_of_atoms_that_moved_over_0.15_angstrom": {"N17": [5.73, 4.88, 9.73], "O35": [4.59, 5.52, 6.63], "O37": [0.19, 4.7, 9.76], "O45": [4.73, 5.56, 4.04], "O47": [1.21, 2.65, 8.19], "O49": [9.44, 3.52, 10.38], "O68": [2.5, 4.92, 8.71], "Si77": [10.34, 4.34, 9.33], "Si86": [5.41, 4.93, 5.38], "Si91": [1.46, 3.83, 9.28], "W110": [4.31, 4.82, 8.33]}}, {"charge": "−1", "unpaired_electrons": 1, "carriers": "on or beside the defect", "lowest_of_the_charges_tried_at_fermi_levels": "above 3.85 eV", "formation_energy_in_r2scan_ev": 7.64, "correction_included_in_hse06_ev": 0.17, "bonds_of_the_added_W": "O at 1.71, O at 1.92, N at 2.02, N at 2.21, Si at 2.54 Å", "atoms_with_most_spin": [{"atom": "W110", "spin": 0.68}, {"atom": "O68", "spin": 0.1, "from_the_added_atom_angstrom": 1.9, "bonds": "Si at 1.59, W at 1.92 Å"}], "other_minima": [{"uncorrected_energy_over_this_in_hse06_ev": 0.2, "unpaired_electrons": 1}], "unpaired_electrons_tried_in_either_method": [1, 3], "starts": {"HSE06": 2, "r²SCAN": 14}, "largest_force_ev_per_angstrom": 0.028, "relaxed_positions_of_atoms_that_moved_over_0.15_angstrom": {"N17": [5.82, 4.99, 9.66], "O35": [4.48, 6.89, 7.87], "O43": [2.14, 3.1, 10.44], "O45": [4.67, 5.58, 4.37], "O46": [3.76, 8.53, 5.86], "O47": [1.23, 2.51, 8.14], "O68": [2.72, 4.65, 8.29], "Si86": [5.37, 4.89, 5.74], "W110": [4.54, 5.21, 8.11]}}], "notes_on_the_results": {"warnings": ["HSE06 often shares a hole between two O in silica, as at five of our six sites of Al there, where spin resonance finds it on one."]}}